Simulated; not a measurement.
{"formula": "YSc12Zr5", "space_group": "C2/m", "property": "relaxed structure and formation energy", "method": {"name": "r²SCAN", "program": "dft", "known_error": "On alloys and other crystals with few anions or none in our tests, it missed measured formation enthalpies by 0.05 eV per atom and volumes by 1.5% on average. Its competing phases and elements may have used any of our builds. Put on one zero, their energies agreed within 0.13 meV per atom in nine of ten, but about one magnetic run in fifty ended in another state."}, "notes": ["A learned potential took the relaxation's first steps, and DFT finished it. No distortion of lower symmetry was looked for, except any that an order of spins or orbitals brings, so the crystal may be unstable against one.", "The hull is built from a list of measured and predicted phases of these elements, in the same method. Most of those were relaxed by a learned potential and then loosely by DFT, which in a few left the potential's cell as it was.", "In our tests the cohesive energies of 22 transition metals missed by 0.4 eV per atom on average, and a compound carries its elements' errors in proportion.", "The states at the Fermi level are averaged over about 0.1 eV.", "A label such as Sc1 counts that element's sites, in the structure's order.", "The formation energy is relative to hcp Y (ferromagnetic in r²SCAN, unlike the real metal; the moments lower that metal by about 40 meV per Y atom), hcp Sc (ferromagnetic in r²SCAN, unlike the real metal; the moments lower that metal by about 40 meV per Sc atom) and ω-Zr (lower in r²SCAN than its usual form).", "Our list of phases has no other structure of this formula, so none was compared."], "caution": "Some of these results are doubtful; see the notes after them.", "structure": {"cell": {"a": 5.687, "b": 9.851, "c": 16.09, "beta": 96.77}, "sites": [["Y", "2a", 0, 0, 0], ["Sc", "4i", 0.2206, 0, 0.6601], ["Sc", "4i", 0.396, 0, 0.1678], ["Sc", "8j", 0.1139, 0.17, 0.8322], ["Sc", "8j", 0.2198, 0.333, 0.6602], ["Zr", "2d", 0, 0.5, 0.5], ["Zr", "4g", 0, 0.3334, 0], ["Zr", "4h", 0, 0.1668, 0.5]], "relaxed_in": "r²SCAN", "before_relaxation": {"source": "a calculated one from the Alexandria database", "space_group": "C2/m", "cell": {"a": 5.649, "b": 9.783, "c": 15.928, "beta": 96.61}, "sites": [["Y", "2a", 0, 0, 0], ["Sc", "4i", 0.2201, 0, 0.6602], ["Sc", "4i", 0.3971, 0, 0.1682], ["Sc", "8j", 0.1147, 0.1707, 0.8319], ["Sc", "8j", 0.2195, 0.3331, 0.6602], ["Zr", "2d", 0, 0.5, 0.5], ["Zr", "4g", 0, 0.3334, 0], ["Zr", "4h", 0, 0.1663, 0.5]]}}, "values": {"formation_energy_eV_per_atom": 0.06, "energy_above_hull_meV_per_atom": 66, "cohesive_energy_eV_per_atom": 4.43, "band_gap_eV": 0.0, "states_at_fermi_level_per_eV_per_atom": 1.07, "unenhanced_sommerfeld_coefficient_mJ_per_K2_per_mol_of_atoms": 2.53, "density_g_per_cm3": 4.02, "volume_Å3_per_atom": 24.86, "magnetic_order": "ferrimagnetic", "kind_of_order_is_decided_in_this_method": false, "net_moment_μB_per_formula_unit": 3.11, "dimensions_of_bonding": 3, "is_polar": false, "nearest_neighbours_Å": {"Sc–Zr": 3.18, "Sc–Sc": 3.25, "Y–Zr": 3.28}, "neighbours": {"Y": "6 Zr at 3.28 Å and 6 Sc at 3.31 Å [cuboctahedron]", "Sc1 and Sc4": "3 Zr at 3.18 to 3.19 Å and 9 Sc at 3.28 to 3.35 Å [anticuboctahedron]", "Sc2 and Sc3": "9 Sc at 3.25 to 3.35 Å, 2 Zr at 3.27 Å and 1 Y at 3.31 Å [cuboctahedron]", "Zr1 and Zr3": "6 Sc at 3.18 to 3.19 Å and 6 Zr at 3.28 to 3.29 Å [cuboctahedron]", "Zr2": "6 Sc at 3.27 Å, 3 Zr at 3.28 Å and 3 Y at 3.28 Å [cuboctahedron]"}, "lowest_mixture_of_other_formulas": [{"formula": "Sc", "share_of_atoms": 0.632}, {"formula": "ScZr8", "space_group": "P6/mmm", "share_of_atoms": 0.312, "formation_energy_eV_per_atom": -0.02, "structure_is_by_analogy": true}, {"formula": "Y", "share_of_atoms": 0.056}], "energy_above_that_mixture_meV_per_atom": 66}, "notes_on_the_results": {"notes": ["The magnetic order is undecided, since the lowest states are too close to rank with confidence. DFT often gives a metal weak moments that the real one lacks, so this one's may not be real.", "In its magnetic order, a distortion shifts atoms by up to 0.01 Å, which is averaged out in the structure that is given."]}, "run_times": {"relaxation_and_ground_state": ["The learned potential PET-MAD, first guess at the structure, which DFT may not use (18 atoms): 15 s on 4 vCPUs (AMD EPYC).", "r²SCAN single point (18 atoms, 24 k-points, spin-polarised): 77 s on 4 vCPUs (AMD EPYC).", "r²SCAN single point, 58 runs: from 7 s (18 atoms, 72 k-points, light settings) to 4.1 min (36 atoms, 36 k-points, spin-polarised, light settings) on 16 vCPUs, summing to 85 min.", "r²SCAN relaxation, 2 runs (18 atoms, 96 k-points, spin-polarised): 79 s (4 steps) and 2.7 min (5 steps) on 16 vCPUs (AMD EPYC).", "r²SCAN single point with band energies (18 atoms, 225 k-points, bands at 158 k-points, spin-polarised): 3.8 min on 16 vCPUs (AMD EPYC).", "Together these used 25 vCPU-hours."]}}